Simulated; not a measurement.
{"formula": "Sr6CaHf(BO3)6", "space_group": "R-3", "property": "point defect", "of": {"defect": "interstitial H"}, "method": {"name": "HSE06 supercell at one k-point, with the atoms held where r²SCAN left them after a search in PBEsol, and corrected for its size", "program": "VASP 6.6.1, with our DFT code for the band gap and the permittivities, and pydefect 0.10.1 for the correction", "known_error": "Hydrogen's levels were 0.09 eV from measured ones on average in eight semiconductors, though in wide gaps it came out deep where a shallow state is also seen."}, "notes": ["Charges from +1 to −1 were calculated, in a supercell of 128 atoms whose images lie 12.3 Å apart. There, at one mean-value k-point, away from Γ, VASP relaxed eleven defect structures with PBEsol, and then, with r²SCAN, the best at each charge that the defect held. A relaxation stops, often at its first step in the second functional, once it is predicted to gain under 4 meV more in the first or 8 meV in the second, and that gain is counted. One that runs out of steps may have up to 50 meV left. The size correction (after Kumagai and Oba) uses a static permittivity of 11.5 to 11.7 by axis.", "Only its likeliest places were calculated, so a lower one may have been missed. Only the nearest neighbours are listed, so longer bonds may be left out.", "The remaining notes are on the crystal's structure and ground state.", "The gap in r²SCAN is typically 20 to 30% too narrow, by our tests."], "caution": "Some of these results are doubtful; see the notes after them.", "structure": {"cell": {"a": 12.291, "c": 9.325}, "sites": [["Sr", "18f", 0.0362, 0.4666, 0.3128], ["Ca", "3a", 0, 0, 0], ["Hf", "3b", 0, 0, 0.5], ["B", "18f", 0.0597, 0.1961, 0.2376], ["O", "18f", 0.0068, 0.2641, 0.1906], ["O", "18f", 0.0345, 0.8669, 0.1538], ["O", "18f", 0.0437, 0.1587, 0.3825]], "relaxed_in": "r²SCAN", "starting_structure": "a calculated one from the Materials Cloud three-dimensional crystals database, as copied in the data set Massive Atomic Diversity"}, "values": {"host_band_gap_eV": 6.46, "stable_charges": [1, -1], "transition_levels": [{"charges": "+1/-1", "above_valence_band_eV": 3.78, "below_conduction_band_eV": 2.68}]}, "ground_state": {"method": "r²SCAN", "program": "our DFT code", "energy_above_hull_meV_per_atom": 0, "magnetic_order": "none"}, "notes_on_the_results": {"notes": ["VASP then ran HSE06 on three of the defect's structures and on the perfect cell, with the atoms held. Those are the states that were stable in r²SCAN or might become so, and the hybrid hasn't tested any other charge. The valence-band top is the perfect cell's highest level, moved by r²SCAN's step from its k-point to the true top, and the gap of 6.5 eV is HSE06's by our DFT code. These values leave out spin–orbit coupling, which narrows the ground state's gap by 0.03 eV.", "As the Fermi level rises through the gap, the defect's charge goes from +1 to −1. (+1/−1) lies 3.78 eV above the valence-band top and 2.68 eV below the conduction-band bottom. It takes more than one electron at once (negative U), and there the charge 0 lies 1.55 eV higher.", "Counting from the valence-band top, the study from r²SCAN's energies, in the same gap, has (+1/−1) at 3.70 eV.", "At a charge of +1, it has 1 O at 1.01 Å. At a charge of −1, it has 1 B at 1.29 Å.", "HSE06 often makes so wide a gap too narrow, by a few tenths of an eV or, in the widest, by over 2 eV, so levels may lie further from one edge or both than is given, and one just inside the true gap may be missed."]}, "run_times": {"this_property": ["Our DFT code, HSE06 single point with band energies (32 atoms, 3×3×3 k-mesh, bands at 1 k-point): 1.8 min on 16 vCPUs (AMD EPYC).", "Our DFT code, r²SCAN single point with band energies (32 atoms, 54 k-points, bands at 4 k-points): 8 s on 16 vCPUs (AMD EPYC).", "Our DFT code, r²SCAN DFPT Γ-point phonons, permittivity and Born charges with their ground state (32 atoms, 3×3×3 k-mesh, further k-points of its own for the field's response): 65 s on 16 vCPUs (AMD EPYC).", "pydefect, finite-size charge corrections, 13 runs: 2 to 3 s each on 4 vCPUs, summing to 30 s.", "Its runs, timed or not, include those on the perfect crystal, and the semilocal search for the defect's structures."]}}